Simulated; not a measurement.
{"formula": "RhSb2", "space_group": "P2_1/c", "property": "point defect", "of": {"defect": "As on Sb's site", "site": ["Sb", "4e", 0.1552, 0.1378, 0.8252]}, "method": {"name": "HSE06 supercell at one k-point, with the atoms held where r²SCAN left them after a search in PBEsol, and corrected for its size", "program": "VASP 6.6.1, with our DFT code for the band gap and the permittivities, and pydefect 0.10.1 for the correction", "known_error": "This sort of defect wasn't checked systematically, but donors' levels deeper than 0.1 eV were 0.3 eV from measured ones on average, and anion vacancies' 0.5 eV; those tests had no host whose gap r²SCAN closes."}, "notes": ["An electron that might trap itself beside it wasn't sought. Only the nearest neighbours are listed, so longer bonds may be left out."], "caution": "Some of these results are doubtful; see the notes after them.", "values": {"host_band_gap_eV": 0.12, "stable_charges": [0], "transition_levels": []}, "structure": {"cell": {"a": 6.661, "b": 6.606, "c": 6.738, "beta": 116.21}, "sites": [["Rh", "4e", 0.2288, -0.0001, 0.2133], ["Sb", "4e", 0.1552, 0.1378, 0.8252], ["Sb", "4e", 0.349, 0.6357, 0.1274]], "relaxed_in": "r²SCAN", "starting_structure": "a measured one from the Crystallography Open Database"}, "ground_state": {"method": "r²SCAN", "program": "our DFT code", "energy_above_hull_meV_per_atom": 0, "magnetic_order": "none"}, "notes_on_the_results": {"notes": ["Charges from +2 to −2 were calculated, in a supercell of 48 atoms whose images lie 9.7 Å apart. There, at one mean-value k-point, away from Γ, VASP relaxed 16 defect structures with PBEsol, and then, with r²SCAN, the best at each charge that the defect held. A relaxation stops, often at its first step in the second functional, once it is predicted to gain under 4 meV more in the first or 8 meV in the second, and that gain is counted. One that runs out of steps may have up to 50 meV left. The size correction (after Kumagai and Oba) uses a static permittivity of 32 to 35 by axis, from our DFT code's perturbation theory with r²SCAN. That functional gives this crystal a direct gap of only 0.18 eV, so the permittivity is a rough one, from a coarse k-mesh that avoids the points of high symmetry. Of two sites it is on the one that is lowest at a charge of 0, by 0.23 eV in PBEsol. Its other charges were started only there, and on another site its levels may differ.", "VASP then ran HSE06 on two of the defect's structures and on the perfect cell, with the atoms held. Those are the states that were stable in r²SCAN or might become so, and the hybrid hasn't tested any other charge. The valence-band top is the perfect cell's highest level, moved by r²SCAN's step from its k-point to the true top, and the gap of 0.1 eV is HSE06's by our DFT code. Spin–orbit coupling is left out, and may narrow that gap by up to a few tenths of an eV.", "The defect is neutral at every Fermi level, with no level found in the gap. No positive state was found to be stable in the gap. No negative state was found to be stable in the gap (though the crossing (0/−2) lies only 0.14 eV inside the conduction band).", "Counting from the valence-band top, the study from r²SCAN's energies, in the same gap, has no level in the gap.", "At a charge of 0, it has 3 Rh at 2.47 to 2.55 Å and 1 Sb at 2.78 Å, where Sb had 3 Rh at 2.61 Å and 1 Sb at 2.87 Å.", "The remaining notes are on the crystal's structure and ground state.", "In r²SCAN, a gap as narrow as this crystal's is often half the real one, or less."]}, "run_times": {"this_property": ["Our DFT code, r²SCAN single point, 2 runs (12 atoms): 11 s (32 k-points) and 26 s (144 k-points) on 4 vCPUs (AMD EPYC).", "Our DFT code, r²SCAN single point with band energies, 2 runs (12 atoms, 96 k-points): 9 s (bands at 56 k-points) and 18 s (bands at 155 k-points) on 16 vCPUs (AMD EPYC).", "Our DFT code, r²SCAN single point with band energies, 3 runs (12 atoms): from 13 s (72 k-points, bands at 4 k-points) to 20 s (96 k-points, bands at 20 k-points) on 4 vCPUs (AMD EPYC), summing to 51 s.", "Our DFT code, HSE06 single point with band energies, 3 runs (12 atoms, 64 k-points): from 4.1 min (bands at 5 k-points) to 5.5 min (bands at 7 k-points) on 16 vCPUs (AMD EPYC), summing to 14 min.", "Our DFT code, r²SCAN DFPT permittivity and Born charges with their ground state (12 atoms, 36 k-points): 4.1 min on 16 vCPUs (AMD EPYC).", "Our DFT code, r²SCAN DFPT Γ-point phonons with their ground state (12 atoms, 36 k-points): 15 min on 16 vCPUs (AMD EPYC).", "pydefect, finite-size charge corrections, 14 runs: 2 to 3 s each on 4 vCPUs, summing to 29 s.", "Its runs, timed or not, include those on the perfect crystal, and the semilocal search for the defect's structures."]}}